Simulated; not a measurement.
{"formula": "HfPdSb", "space_group": "Pnma", "property": "dilute substitutional solute", "of": {"solute": "Al"}, "method": {"name": "r²SCAN supercell, relaxed in a fixed cell and corrected for its strain", "program": "dft", "known_error": "In pure non-magnetic metals, plain r²SCAN missed 22 measured heats of solution by 0.13 eV on average and up to 0.5, 32 changes of volume by 0.6 Å³ and up to 3.8, with transition metals' the worst, and 18 bindings with a vacancy by 0.07 eV and up to 0.2, and all three heats at saturation were 0.3 to 0.7 eV too high; no compound was checked."}, "notes": ["One atom of Al took the place of one of Sb or Pd or Hf in a supercell of 48 atoms that repeats every 10.4 Å, and the atoms were relaxed in the fixed cell. Each of three unlike sites was calculated.", "The values leave out spin–orbit coupling."], "values": {"replaces": "Sb", "heat_of_solution_from_its_element_eV": -1.29, "chemical_potential_of_the_replaced_atom_for_that_heat_from_its_element_eV": -0.64, "heat_of_solution_at_saturation_eV": -0.41, "change_of_volume_Å3_per_solute_atom": -5.4}, "structure": {"cell": {"a": 6.642, "b": 4.393, "c": 7.951}, "sites": [["Hf", "4c", 0.0166, 0.25, 0.2078], ["Pd", "4c", 0.1662, 0.25, 0.5754], ["Sb", "4c", 0.2578, 0.25, 0.9]], "relaxed_in": "r²SCAN", "starting_structure": "a calculated one from the Materials Cloud three-dimensional crystals database, as copied in the data set Massive Atomic Diversity"}, "ground_state": {"method": "r²SCAN", "program": "dft", "energy_above_hull_meV_per_atom": 117, "magnetic_order": "none"}, "notes_on_the_results": {"notes": ["Its heat of solution on Sb is −1.29 eV, counted from fcc Al (space group Fm-3m), so dissolving it gives off heat. By these energies the host lies above a mixture of other phases, and so can't grow in equilibrium. The conditions that those would set stand in for its growth, with a chemical potential, counted from the element at 0 K, of −0.64 eV for Sb. The heat would be 0.81 eV on Pd and 0.85 eV on Hf. At saturation the heat on Sb is −0.41 eV, with chemical potentials, counted from the elements at 0 K, of −0.88 eV for Al and −0.64 eV for Sb, in equilibrium with solid HfPd₃ from the Materials Project, solid HfSb from the Materials Project, solid Hf₃Pd₄Sb₄ from OQMD and solid PdAl from the Materials Project. That heat depends on how stable solid Hf₃Pd₄Sb₄ really is, for which only a predicted structure was used. With little or no cost even then, it may dissolve far beyond the dilute limit, or form a compound that isn't listed. The host lies 117 meV per atom above its competing phases of other formulas, and is taken as level with them for the chemical potentials, which is a convention: setting them by the host and some of those phases could move a heat by many times that much.", "With the Al on Sb, relaxing moves the nearest atoms: 4 Pd by 0.13 Å inwards on average; 5 Hf by 0.03 to 0.14 Å inwards. The Al ends 0.06 Å off the site, and as nearest neighbours has 4 Pd at 2.51 to 2.56 Å and 5 Hf at 2.84 to 3.00 Å. By the cell's stress and the host's bulk modulus, each atom of Al would shrink the crystal by 5.4 Å³, or 28% of a mean atom's volume. This state has no moments, and no run started with one on the solute.", "On Pd the Al would change the volume by +2.7 Å³, and has 4 Sb at 2.70 to 2.85 Å and 6 Hf at 2.87 to 3.38 Å.", "With the Al on Hf, a check fails. One Hf lies 6.6 Å away, about as far as the supercell reaches, yet its bond to one Pd, which is 4.9 Å from the defect, goes from 3.24 to 3.61 Å. So the distortion may be that of the defect and its copies together, and a lone one's may differ. That bears only on a much dearer site's figure.", "No site between the atoms was calculated. Each cell was relaxed again after the Al had been pushed 0.3 Å off its place, so that no symmetry could hold it. That gained no more than 0.02 eV. A lower form may still have been missed. Zero-point motion and the entropy of vibrations are left out."]}, "run_times": {"this_property": ["Choice of a supercell: 2 s on 16 vCPUs (AMD EPYC).", "r²SCAN single point, 9 runs: from 23 s (12 atoms, 768 k-points) to 7.3 min (48 atoms, 192 k-points) on 16 vCPUs, summing to 24 min.", "r²SCAN relaxation in a fixed cell, 9 runs (48 atoms, 16 k-points): from 42 s (6 steps) to 1.8 min (4 steps) on 16 vCPUs, summing to 9.3 min.", "Together these used 8.9 vCPU-hours.", "Its runs, timed or not, include those on the perfect crystal, but not any shared ones behind its elements' energies and its competing phases."]}}